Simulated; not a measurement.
{"material": "amorphous Ti₀.₉Si₀.₁O₂ on monolayer WSe₂", "family": "amorphous insulators on monolayer channels", "design": {"channel": "WSe2", "host": "Ti", "guest": "Si", "share": 0.1, "nitrogen": 0}, "what": "one periodic stack of amorphous Ti₀.₉Si₀.₁O₂ and monolayer WSe₂, with two interfaces", "formula": "Ti37W12H8O86Se24Si4", "method": "A stack is periodic, with one perfect trigonal prismatic sheet of 12 formula units between the two faces of a film of the insulator. The film was melted and quenched alone by the learned potential PET-MAD, with every mass set to 25 u, and four hydrogens on each face, which extra anions balance (two H₂O in an oxide). Restraints kept it within 21 Å, the anions apart, and each hydrogen on an anion near its face. That potential, with D3's dispersion, laid the sheet on the film and set the stack's height. Then r²SCAN+rVV10 relaxed its atoms for up to about eight steps at Γ, and r²SCAN at one other k-point lined up the sheet and the film's middle by the potentials at their atoms. The insulator's edges are medians over 6 cells of the glass alone, which PET-MAD quenched and r²SCAN relaxed. They are from PBE0 with 1/ε∞ of exact exchange, in one snapshot of PET-MAD's zero-point and 300 K vibrations. The sheet is cut from the 2H crystal, as r²SCAN+rVV10 relaxes that. Its edges are the free sheet's in HSE06, each moved as spin–orbit coupling moves r²SCAN's. The code is our DFT code, but for the crystal, the spin–orbit shifts and the glass's ε∞, which are VASP's.", "check_against_measurements": {"summary": "This method failed its check, against 20 barriers for holes by photoemission on MoS₂ and WS₂ of one or more layers. A change of insulator was 1.31 eV off (root mean square), where 0.5 was allowed and predicting no change gives 1.28. The values were 1.0 eV off, and the worst, one each of TiO₂ and ZnO, 2.5 eV. Three changes of channel on silica were 0.95 eV off, against 0.57. Six conduction edges by internal photoemission were from 0.4 eV too low to 1.4 eV too high. These figures are from before hydrogen was tethered to the anions in the melt. The channel's gap, which the barrier for electrons subtracts, is unchecked, as are the density, the permittivity and the bonds.", "properties": {}}, "caveats": ["The barriers rest on the dipoles of the film's faces, which the potential and the assumed amount of hydrogen set, and the standard errors leave that out. The potential feels no long-range field, and nothing keeps a film unpolarised. So a stack's barriers are for the film's middle, between faces whose own can differ by 2 eV. An insulator that is grown on a sheet may meet it quite differently, and its screening of the sheet's gap isn't included.", "A stack has a gap if r²SCAN gives it over 0.3 eV at its one k-point. The others are averaged in, and the mean is unsound if they are the majority.", "By our own rule, a cell is partly crystallised if its cations' strongest Bragg peak is over half a perfect crystal's. Glassy ones have 0.15 to 0.4 of it, and some lie between.", "The hybrid's gaps of these glasses can miss those of real films by about 2 eV either way. Silica's is 9.9 eV against a measured 8.9 (Afanas'ev and Stesmans, 2000).", "The quick quench leaves defects in some films, such as molecules of water, or silicon with under four anions."], "this_stack": {"electron_barrier_ev": -0.31, "hole_barrier_ev": 3.547, "r2scan_gap_at_one_k_point_ev": 0.856}, "mean_of_all_stacks": {"electron_barrier_ev": -0.277, "hole_barrier_ev": 3.514, "percent_with_a_gap": 93.75}, "partly_crystallised": false, "strongest_bragg_peak_of_the_cations": 0.252, "closest_pair_across_without_hydrogen": {"atoms": "Se–O", "angstrom": 2.88}, "hydrogens_on_no_anion": 0, "oxygens_with_two_or_more_hydrogens": 1, "silicons_with_under_four_anions": 0, "quench_ps": 14.7, "structure_from_learned_potential": {"lattice_angstrom": [[11.424, 0.0, 0.0], [-5.712, 9.894, 0.0], [0.0, 0.0, 23.09]], "sites_fractional": [["W", 0.1551, 0.6581, 0.0773], ["Se", 0.8216, 0.3252, 0.004], ["Se", 0.8226, 0.3242, 0.1471], ["W", 0.3214, 0.9926, 0.0781], ["Se", 0.9868, 0.6575, 0.0066], ["Se", 0.9877, 0.6572, 0.1494], ["W", 0.155, 0.1591, 0.0777], ["Se", 0.8225, 0.8246, 0.0053], ["Se", 0.8205, 0.8249, 0.1495], ["W", 0.321, 0.4912, 0.0764], ["Se", 0.9891, 0.1578, 0.0047], ["Se", 0.9873, 0.1592, 0.1488], ["W", 0.4881, 0.8249, 0.0766], ["Se", 0.1558, 0.4933, 0.004], ["Se", 0.1548, 0.4911, 0.1485], ["W", 0.4878, 0.3251, 0.0773], ["Se", 0.1549, 0.9925, 0.0065], ["Se", 0.1545, 0.9924, 0.1503], ["W", 0.655, 0.6579, 0.077], ["Se", 0.3211, 0.3243, 0.0049], ["Se", 0.3216, 0.326, 0.1495], ["W", 0.8219, 0.9914, 0.0768], ["Se", 0.4888, 0.6586, 0.0046], ["Se", 0.4873, 0.6573, 0.1482], ["W", 0.6548, 0.159, 0.0763], ["Se", 0.3213, 0.8265, 0.0058], ["Se", 0.3221, 0.8249, 0.1493], ["W", 0.8202, 0.4905, 0.0771], ["Se", 0.4865, 0.1576, 0.0057], ["Se", 0.4897, 0.1594, 0.1494], ["W", 0.9878, 0.8254, 0.0781], ["Se", 0.6542, 0.4909, 0.0048], ["Se", 0.6546, 0.4912, 0.1492], ["W", 0.9895, 0.3257, 0.0758], ["Se", 0.6552, 0.9915, 0.0046], ["Se", 0.6551, 0.9929, 0.1479], ["O", 0.8645, 0.1825, 0.3938], ["O", 0.3502, 0.6097, 0.6638], ["Ti", 0.1226, 0.9759, 0.3602], ["Ti", 0.5723, 0.3346, 0.494], ["Ti", 0.2831, 0.8902, 0.8334], ["Ti", 0.5201, 0.6654, 0.7287], ["O", 0.3464, 0.9536, 0.5208], ["O", 0.6314, 0.1391, 0.7075], ["O", 0.1269, 0.8689, 0.6795], ["Ti", 0.8095, 0.269, 0.4492], ["Ti", 0.5305, 0.4012, 0.7412], ["Ti", 0.8559, 0.2563, 0.3126], ["O", 0.4047, 0.2632, 0.7834], ["Ti", 0.6114, 0.7696, 0.552], ["O", 0.0552, 0.1145, 0.5708], ["O", 0.5316, 0.4213, 0.3218], ["Ti", 0.7284, 0.679, 0.4555], ["O", 0.8617, 0.3206, 0.8161], ["Ti", 0.6782, 0.3644, 0.3145], ["Ti", 0.8918, 0.0288, 0.5228], ["O", 0.2905, 0.9779, 0.4017], ["O", 0.0021, 0.0335, 0.3562], ["O", 0.2529, 0.377, 0.523], ["Ti", 0.9831, 0.4898, 0.6374], ["O", 0.6995, 0.9603, 0.521], ["O", 0.5919, 0.7239, 0.4683], ["O", 0.4631, 0.8139, 0.5365], ["O", 0.421, 0.8236, 0.4267], ["O", 0.6142, 0.0779, 0.4354], ["O", 0.6745, 0.9041, 0.3768], ["O", 0.4721, 0.5815, 0.5744], ["O", 0.4589, 0.3277, 0.5552], ["O", 0.2362, 0.6051, 0.5537], ["O", 0.0527, 0.8786, 0.4292], ["O", 0.6158, 0.2732, 0.8763], ["O", 0.7787, 0.7117, 0.3819], ["Ti", 0.9871, 0.6092, 0.4517], ["O", 0.8748, 0.655, 0.4907], ["Ti", 0.3021, 0.6992, 0.4807], ["O", 0.2566, 0.1622, 0.3421], ["O", 0.9558, 0.1218, 0.8258], ["O", 0.9352, 0.0439, 0.4523], ["O", 0.0295, 0.2511, 0.3265], ["O", 0.5081, 0.8342, 0.7167], ["O", 0.7978, 0.3156, 0.6166], ["Ti", 0.0923, 0.9689, 0.629], ["O", 0.262, 0.5459, 0.4433], ["O", 0.5953, 0.8141, 0.273], ["O", 0.1241, 0.6327, 0.6801], ["O", 0.4633, 0.0217, 0.7951], ["Ti", 0.5973, 0.9025, 0.4448], ["O", 0.8784, 0.4388, 0.7068], ["O", 0.6584, 0.8249, 0.6272], ["Ti", 0.1952, 0.9386, 0.4797], ["O", 0.948, 0.4387, 0.463], ["O", 0.6598, 0.962, 0.8253], ["O", 0.981, 0.3991, 0.2672], ["O", 0.5109, 0.2026, 0.3384], ["O", 0.2396, 0.3197, 0.6303], ["Si", 0.6374, 0.945, 0.3145], ["O", 0.1148, 0.8152, 0.8981], ["O", 0.0682, 0.8712, 0.5551], ["O", 0.5116, 0.9722, 0.3255], ["O", 0.802, 0.5586, 0.8429], ["O", 0.7282, 0.7941, 0.7396], ["O", 0.5063, 0.5199, 0.6863], ["O", 0.1608, 0.7309, 0.4725], ["Ti", 0.8138, 0.9301, 0.6682], ["Ti", 0.5403, 0.4743, 0.6087], ["Ti", 0.2719, 0.4948, 0.591], ["O", 0.0435, 0.2899, 0.7207], ["O", 0.3365, 0.0534, 0.8736], ["O", 0.3894, 0.6178, 0.7811], ["O", 0.2287, 0.1109, 0.4928], ["Ti", 0.4728, 0.0537, 0.385], ["Ti", 0.0874, 0.7517, 0.7369], ["O", 0.8335, 0.8296, 0.8422], ["Ti", 0.6973, 0.3067, 0.684], ["O", 0.7033, 0.5723, 0.5863], ["O", 0.0143, 0.0538, 0.6797], ["O", 0.7226, 0.2825, 0.2644], ["Ti", 0.4697, 0.1741, 0.829], ["O", 0.8707, 0.1977, 0.5116], ["O", 0.5722, 0.0639, 0.5852], ["Ti", 0.3175, 0.7423, 0.6814], ["O", 0.6345, 0.4952, 0.458], ["Ti", 0.8695, 0.4938, 0.7878], ["O", 0.7781, 0.334, 0.3701], ["Ti", 0.0101, 0.2872, 0.796], ["O", 0.0431, 0.8445, 0.3052], ["Si", 0.2501, 0.3992, 0.4522], ["Si", 0.4343, 0.9296, 0.5674], ["O", 0.3726, 0.3966, 0.4189], ["Ti", 0.8949, 0.69, 0.3328], ["O", 0.7814, 0.0285, 0.7309], ["Ti", 0.752, 0.1624, 0.5733], ["Ti", 0.808, 0.9603, 0.8031], ["O", 0.1495, 0.4295, 0.8315], ["O", 0.2721, 0.7729, 0.7596], ["O", 0.5629, 0.3455, 0.6647], ["Ti", 0.0583, 0.2276, 0.6466], ["O", 0.8442, 0.0913, 0.6177], ["O", 0.3538, 0.8656, 0.6273], ["O", 0.7995, 0.8127, 0.5284], ["O", 0.4708, 0.2198, 0.4399], ["O", 0.1425, 0.8803, 0.7941], ["O", 0.7647, 0.0791, 0.2867], ["O", 0.5892, 0.5635, 0.7857], ["O", 0.1141, 0.2743, 0.429], ["O", 0.2616, 0.102, 0.6127], ["O", 0.9503, 0.5984, 0.5939], ["O", 0.6686, 0.3704, 0.7624], ["O", 0.7897, 0.549, 0.2882], ["O", 0.9714, 0.6149, 0.3758], ["Si", 0.9942, 0.154, 0.3912], ["O", 0.89, 0.8282, 0.6335], ["Ti", 0.7752, 0.683, 0.7975], ["Ti", 0.236, 0.6132, 0.8126], ["O", 0.0675, 0.393, 0.6136], ["O", 0.0513, 0.5869, 0.7973], ["Ti", 0.896, 0.7213, 0.5705], ["Ti", 0.6006, 0.9948, 0.7534], ["O", 0.6978, 0.2835, 0.5078], ["O", 0.8947, 0.6646, 0.7464], ["O", 0.2855, 0.7382, 0.8674], ["Ti", 0.2521, 0.2095, 0.5568], ["Ti", 0.406, 0.2818, 0.3747], ["H", 0.5574, 0.5149, 0.3266], ["H", 0.5906, 0.8298, 0.2324], ["H", 0.9401, 0.4456, 0.2487], ["H", 0.0894, 0.25, 0.2976], ["H", 0.7858, 0.2671, 0.8416], ["H", 0.0678, 0.8626, 0.8871], ["H", 0.6679, 0.3713, 0.874], ["H", 0.0529, 0.722, 0.8877]]}, "structure_after_r2scan": {"lattice_angstrom": [[11.424, 0.0, 0.0], [-5.712, 9.894, 0.0], [0.0, 0.0, 23.09]], "sites_fractional": [["W", 0.1485, 0.6563, 0.0765], ["Se", 0.8142, 0.323, 0.0032], ["Se", 0.816, 0.3226, 0.147], ["W", 0.3142, 0.9901, 0.0774], ["Se", 0.979, 0.6547, 0.0058], ["Se", 0.9807, 0.6552, 0.149], ["W", 0.1475, 0.1569, 0.077], ["Se", 0.8151, 0.8234, 0.0042], ["Se", 0.8137, 0.8232, 0.1493], ["W", 0.3141, 0.4897, 0.0757], ["Se", 0.9814, 0.1558, 0.0038], ["Se", 0.9806, 0.1576, 0.1488], ["W", 0.4813, 0.8236, 0.0762], ["Se", 0.1487, 0.4911, 0.003], ["Se", 0.1482, 0.4893, 0.1484], ["W", 0.4807, 0.3229, 0.0766], ["Se", 0.1478, 0.991, 0.0054], ["Se", 0.1475, 0.9904, 0.1498], ["W", 0.6483, 0.6564, 0.0763], ["Se", 0.3139, 0.3222, 0.004], ["Se", 0.3144, 0.3239, 0.1489], ["W", 0.8144, 0.9898, 0.0764], ["Se", 0.4818, 0.657, 0.0037], ["Se", 0.4807, 0.6556, 0.1479], ["W", 0.6475, 0.1565, 0.076], ["Se", 0.315, 0.8246, 0.0048], ["Se", 0.3146, 0.8227, 0.1492], ["W", 0.8128, 0.4882, 0.0765], ["Se", 0.4797, 0.1556, 0.0046], ["Se", 0.4821, 0.1571, 0.1493], ["W", 0.9809, 0.8237, 0.0773], ["Se", 0.6469, 0.489, 0.0039], ["Se", 0.6472, 0.4892, 0.149], ["W", 0.9824, 0.3239, 0.0753], ["Se", 0.6479, 0.9898, 0.0036], ["Se", 0.6479, 0.9908, 0.1484], ["O", 0.8667, 0.1908, 0.3941], ["O", 0.351, 0.607, 0.6644], ["Ti", 0.1196, 0.9792, 0.3603], ["Ti", 0.57, 0.3468, 0.4894], ["Ti", 0.2841, 0.8864, 0.8346], ["Ti", 0.5231, 0.6643, 0.7288], ["O", 0.3442, 0.9413, 0.5219], ["O", 0.6381, 0.14, 0.7084], ["O", 0.1297, 0.8667, 0.6798], ["Ti", 0.8075, 0.2752, 0.4495], ["Ti", 0.5347, 0.4009, 0.74], ["Ti", 0.8541, 0.26, 0.3132], ["O", 0.411, 0.2603, 0.7816], ["Ti", 0.6097, 0.7654, 0.5521], ["O", 0.0581, 0.1134, 0.5707], ["O", 0.5284, 0.4244, 0.3181], ["Ti", 0.738, 0.6892, 0.4528], ["O", 0.8622, 0.3191, 0.8159], ["Ti", 0.6756, 0.3657, 0.3125], ["Ti", 0.8944, 0.0235, 0.5235], ["O", 0.2928, 0.9795, 0.4023], ["O", 0.9975, 0.0345, 0.3575], ["O", 0.2504, 0.3763, 0.5242], ["Ti", 0.9851, 0.4884, 0.6362], ["O", 0.7027, 0.9625, 0.5233], ["O", 0.5999, 0.7312, 0.4695], ["O", 0.4658, 0.8111, 0.5426], ["O", 0.4285, 0.826, 0.4316], ["O", 0.6167, 0.0853, 0.4372], ["O", 0.6832, 0.9136, 0.3781], ["O", 0.4705, 0.5804, 0.5746], ["O", 0.4594, 0.3324, 0.5535], ["O", 0.2345, 0.6075, 0.5564], ["O", 0.054, 0.8831, 0.43], ["O", 0.621, 0.2623, 0.8736], ["O", 0.7869, 0.722, 0.3791], ["Ti", 0.9875, 0.6098, 0.4488], ["O", 0.8767, 0.6564, 0.4893], ["Ti", 0.3034, 0.7036, 0.4838], ["O", 0.2527, 0.1652, 0.3436], ["O", 0.9579, 0.1221, 0.8277], ["O", 0.9353, 0.0509, 0.4529], ["O", 0.0314, 0.2536, 0.3254], ["O", 0.5126, 0.8324, 0.7174], ["O", 0.8014, 0.315, 0.6155], ["Ti", 0.0967, 0.9671, 0.6293], ["O", 0.2666, 0.5508, 0.4464], ["O", 0.5939, 0.8127, 0.2773], ["O", 0.1267, 0.6321, 0.6786], ["O", 0.4627, 0.0157, 0.7946], ["Ti", 0.6063, 0.9125, 0.4455], ["O", 0.8829, 0.4381, 0.7054], ["O", 0.6646, 0.8234, 0.6273], ["Ti", 0.2011, 0.9385, 0.4772], ["O", 0.9541, 0.4422, 0.4616], ["O", 0.6616, 0.9602, 0.8257], ["O", 0.9802, 0.4088, 0.2724], ["O", 0.5047, 0.2044, 0.3351], ["O", 0.2416, 0.3187, 0.6318], ["Si", 0.6414, 0.949, 0.315], ["O", 0.1226, 0.8157, 0.8991], ["O", 0.072, 0.8704, 0.5552], ["O", 0.5184, 0.9797, 0.3286], ["O", 0.8066, 0.5579, 0.8425], ["O", 0.7313, 0.7907, 0.7383], ["O", 0.5088, 0.5193, 0.6853], ["O", 0.161, 0.7319, 0.4697], ["Ti", 0.8169, 0.9215, 0.6702], ["Ti", 0.5427, 0.4747, 0.6081], ["Ti", 0.2705, 0.4939, 0.5921], ["O", 0.0448, 0.2872, 0.7222], ["O", 0.3361, 0.0506, 0.8727], ["O", 0.3933, 0.6154, 0.7814], ["O", 0.2362, 0.112, 0.4932], ["Ti", 0.4777, 0.0652, 0.3852], ["Ti", 0.0904, 0.7485, 0.7371], ["O", 0.8377, 0.8284, 0.841], ["Ti", 0.7019, 0.3063, 0.6827], ["O", 0.703, 0.579, 0.5832], ["O", 0.0195, 0.0513, 0.6803], ["O", 0.721, 0.2801, 0.2651], ["Ti", 0.4701, 0.1679, 0.8284], ["O", 0.8659, 0.2017, 0.5127], ["O", 0.5744, 0.0693, 0.5834], ["Ti", 0.3191, 0.7406, 0.6821], ["O", 0.6379, 0.5068, 0.4519], ["Ti", 0.8716, 0.4915, 0.7876], ["O", 0.7709, 0.3358, 0.371], ["Ti", 0.0114, 0.2869, 0.7981], ["O", 0.0457, 0.8495, 0.305], ["Si", 0.2517, 0.4022, 0.4534], ["Si", 0.4376, 0.9304, 0.5701], ["O", 0.3759, 0.398, 0.4224], ["Ti", 0.8963, 0.6915, 0.3296], ["O", 0.7849, 0.0254, 0.7323], ["Ti", 0.7576, 0.1545, 0.5761], ["Ti", 0.8122, 0.9614, 0.8047], ["O", 0.1522, 0.4265, 0.8325], ["O", 0.2747, 0.7686, 0.7597], ["O", 0.5686, 0.3473, 0.6628], ["Ti", 0.0614, 0.2256, 0.6493], ["O", 0.8499, 0.0893, 0.6199], ["O", 0.361, 0.8733, 0.6313], ["O", 0.8082, 0.8193, 0.5275], ["O", 0.4731, 0.2251, 0.4359], ["O", 0.1453, 0.8766, 0.7937], ["O", 0.7683, 0.0821, 0.2874], ["O", 0.5928, 0.5616, 0.7848], ["O", 0.1165, 0.2803, 0.4281], ["O", 0.2652, 0.1019, 0.6126], ["O", 0.9502, 0.5968, 0.5928], ["O", 0.6759, 0.3749, 0.7598], ["O", 0.7887, 0.5492, 0.2865], ["O", 0.9737, 0.6176, 0.3731], ["Si", 0.9952, 0.1609, 0.3904], ["O", 0.8942, 0.8261, 0.6331], ["Ti", 0.7786, 0.6799, 0.7977], ["Ti", 0.2384, 0.6099, 0.8127], ["O", 0.0698, 0.3905, 0.6146], ["O", 0.0546, 0.5814, 0.7949], ["Ti", 0.9013, 0.7218, 0.5687], ["Ti", 0.6045, 0.9934, 0.754], ["O", 0.6992, 0.3063, 0.5028], ["O", 0.8974, 0.6624, 0.7458], ["O", 0.2875, 0.7345, 0.8674], ["Ti", 0.2538, 0.2088, 0.5566], ["Ti", 0.4054, 0.2888, 0.3719], ["H", 0.5529, 0.5185, 0.3181], ["H", 0.5556, 0.8054, 0.2396], ["H", 0.9397, 0.4529, 0.2515], ["H", 0.0744, 0.2349, 0.2939], ["H", 0.7861, 0.2681, 0.8422], ["H", 0.0616, 0.849, 0.8903], ["H", 0.6665, 0.3597, 0.8792], ["H", 0.0665, 0.7186, 0.9035]]}, "definitions": "The barrier for holes is the channel's valence edge less the insulator's, and that for electrons is the insulator's conduction edge less the channel's. By our own rule, the glass's valence edge passes over one filled level for every 20 anions, which in oxides usually puts it 0.2 to 0.7 eV under the highest, and with nitrogen can put it further. Its conduction edge passes over up to as many empty levels that are spread over fewer than ten atoms.", "run_times": ["r²SCAN and HSE06 on the channel in our DFT code, 2 runs (3 to 12 atoms): 24 to 45 s each on 16 vCPUs (AMD EPYC, Intel Xeon).", "melt, quench and vibrations of the glass with PET-MAD, 6 runs (108 atoms): 3,238 to 3,544 s each on 4 vCPUs (AMD EPYC).", "r²SCAN relaxation of the glass in our DFT code, 6 runs (108 atoms): 211 to 749 s each on 16 vCPUs (AMD EPYC, Intel Xeon).", "levels of the glass in our DFT code, once with HSE06 and twice with dielectric-dependent PBE0, 6 runs (108 atoms): 334 to 877 s each on 16 vCPUs (AMD EPYC, Intel Xeon).", "melt and quench of the film with PET-MAD, 16 runs (135 atoms): 866 to 2,298 s each on 4 vCPUs (AMD EPYC, Intel Xeon).", "relaxation of the sheet on the film with PET-MAD and D3, 16 runs (171 atoms): 312 to 675 s each on 4 vCPUs (AMD EPYC, Intel Xeon).", "r²SCAN+rVV10 relaxation of the stack in our DFT code, 16 runs (171 atoms): 94 to 310 s each on 16 vCPUs (AMD EPYC, Intel Xeon)."]}